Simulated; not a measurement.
{"formula": "Zr4PTe5", "space_group": "C2/m", "property": "orbital make-up of the electronic states", "method": {"name": "r²SCAN+rVV10, with Löwdin's projections of the states", "program": "our DFT code", "known_error": "In our tests on 61 crystals, our DFT code and VASP agreed within 0.05 eV on a centre and 1 point on a share nine times in ten, but another choice of orbitals often changes a share by 10 to 60% of itself, and typically moves a centre by 0.1 eV, or by 0.3 for an early metal's d and 0.7 for a metal's p."}, "notes": ["Our DFT code projects the states on free atoms' orbitals, made orthogonal by Löwdin's method, and our own script averages over energy, so counts and shares are approximate.", "A shell's centre is the mean energy of the middle 80% of its filled states, over all its element's atoms, and its marks are the means around their 10% and 90% points. Its count includes its share of the bonds, so a formally empty shell has one too.", "Energies are from the Fermi level, and states are counted down to −17 eV. A shell may have gaps between its marks, so its centre is a mean and needn't be a level. Weight in a distant band can pull a mark far out, and the centre too.", "Densities of states are of both spins, and are converged to about 5%, except beside narrow peaks and in dips. Those at the Fermi level are averaged over about 0.1 eV, so beside a steep edge they take in its tail.", "The rest of the states lies in shells that aren't named, such as most elements' outer s, or in no orbital, as between the atoms. Most metals' empty p shells aren't projected on, so their neighbours' counts and shares take in part of that weight.", "These states are calculated without spin–orbit coupling, which would split Te 5p."], "structure": {"cell": {"a": 17.473, "b": 3.87, "c": 8.049, "beta": 102.32}, "sites": [["Zr", "4i", 0.1497, 0, 0.072], ["Zr", "4i", 0.4991, 0, 0.2188], ["P", "2a", 0, 0, 0], ["Te", "2c", 0, 0, 0.5], ["Te", "4i", 0.3283, 0, 0.1844], ["Te", "4i", 0.3338, 0, 0.6585]], "relaxed_in": "r²SCAN+rVV10", "starting_structure": "a calculated one from the Alexandria database"}, "values": {"filled_shells": {"Zr 4d": {"electrons_per_atom": 3.0, "centre_eV": -2.72, "lower_mark_eV": null, "upper_mark_eV": -0.5}, "P 3p": {"electrons_per_atom": 3.7, "centre_eV": -4.2, "lower_mark_eV": -5.2, "upper_mark_eV": -2.9}, "Te 5s": {"electrons_per_atom": 1.8, "centre_eV": -11.18, "lower_mark_eV": -11.9, "upper_mark_eV": -8.8}, "Te 5p": {"electrons_per_atom": 4.4, "centre_eV": -2.78, "lower_mark_eV": -4.5, "upper_mark_eV": -1.0}}, "states_at_the_fermi_level_per_eV_per_atom": 0.31, "mean_states_per_eV_per_atom_in_ranges_from_the_fermi_level": {"−1.5 to 0 eV": 0.49, "−0.3 to 0 eV": 0.43, "0 to 0.3 eV": 0.27, "0 to 1.5 eV": 0.4}, "shares_at_the_fermi_level_percent": {"Zr 4d": 68, "Te 5p": 26, "P 3p": 1, "Te 5s": 1, "the rest": 5}, "states_at_the_fermi_level_per_eV_per_atom_of_its_element": {"Zr 4d": 0.53, "P 3p": 0.028, "Te 5s": 0.004, "Te 5p": 0.17}}, "ground_state": {"method": "r²SCAN+rVV10", "program": "our DFT code", "energy_above_hull_meV_per_atom": 15, "magnetic_order": "none"}, "notes_on_the_results": {"notes": ["Part of Zr 4d lies far down, among the s bands, which pull its lower mark down to −7.5 eV, so that isn't given as a value.", "Within 1.5 eV of the Fermi level the density of states, per eV and atom and averaged over about 0.1 eV, is highest (1.06) at the upper end of that range. Within 1.5 eV of the Fermi level it is lowest (0.27) at +0.80 eV."]}, "run_times": {"this_property": ["Our DFT code, r²SCAN+rVV10 single point with density of states (10 atoms, 500 k-points, 2,601-point k-mesh for the density of states): 83 s on 16 vCPUs (AMD EPYC)."]}}